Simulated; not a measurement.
{"fragment": "NH2", "formula": "H2N", "face": "Rh(211)", "about": "Part of a network of reactions for the thermal atomic layer deposition of Rh on itself. The slab was cut from the crystal at rev-vdW-DF2's lattice (a = 3.811 Å), and is 8.4 Å thick, with its lowest 50% of atoms held. It has (111) terraces three atoms wide, between (100) steps. In rev-vdW-DF2's tests of this slab with Cl, CO and an adatom, a finer k-mesh than the energies' moved an energy of adsorption by up to 0.02 eV (1.3%), a wider cell (where the site was the same) by 0.006 eV (0.4%), and more held layers by 0.03 eV (1.7%), where the percentages are of those energies' mean size. The clean slab has no moment in rev-vdW-DF2, but r²SCAN+rVV10 has a magnetic state that is 2 meV an atom lower, which isn't used.", "method": "Plane-wave PAW DFT. rev-vdW-DF2 made the structures and vibrations, from starts that learned potentials proposed, and r²SCAN+rVV10, optB88-vdW and RPBE are single points on those structures. optB88-vdW is close kin to rev-vdW-DF2, so their agreement shows little, and RPBE has no dispersion, so it binds large fragments too weakly. A star marks what is adsorbed. Each fragment is alone in its cell on a clean face, where a film that grows is crowded and rough. Energies are electronic, with no zero-point energy unless they say so. The slab is Rh72, with its lowest 36 atoms held, in a cell of 1.07 nm² by 25 Å, with a dipole correction. Its k-mesh is 2×2 shifted for structures and 3×3 for energies, which are extrapolated from a Gaussian smearing of 0.2 eV. Each energy had a search for lower electronic states. rev-vdW-DF2's also tested for a magnet, and the other methods have spin only where it found one. Free molecules and solids were relaxed in rev-vdW-DF2 too, in cells and meshes of their own, and each method has one cutoff for them and the slab. Atoms count as bonded within 1.22 times the sum of their covalent radii plus 0.1 Å, and hollows of different stacking aren't told apart. Wavenumbers are with the slab held still, so by the reduced mass the stretch of a bond to one of its atoms is too low, by up to about half where that atom is much the lighter.", "search": "The learned potential PET-MAD relaxed 32 starts, which were made by docking it at random sites. It then tried 16 changes to the lowest. Another learned potential relaxed 96 more starts. DFT relaxed 2 of the proposed structures.", "known_errors": ["Against 9 binding energies of H, O and small molecules on Ru, Rh and Ir, derived from measurements, the mean absolute error was 0.33 eV (29% of the mean size) in rev-vdW-DF2, 0.49 (43%) in r²SCAN+rVV10, 0.33 (29%) in optB88-vdW and 0.29 (25%) in RPBE. In rev-vdW-DF2, all of them were too strong. RPBE's error is mostly that of NH₃ and two alkanes, which it binds too weakly or not at all. In rev-vdW-DF2, 7 differences between them of over 0.2 eV (0.61 on average) were 25% off, and 100% had the right sign. So rev-vdW-DF2 missed our pass mark (0.2 eV and 25%, with differences under 50% off and 85% right in sign). Trends between faces are barely tested. No measured case had a halogen, a precursor or a large ligand, or was on Mo or a compound.", "A random 75 early fragments were searched again, about three times as hard and from another seed. In rev-vdW-DF2 that found a state over 0.1 eV lower (3% of a mean formation energy) in 6 of them, by at most 0.8 eV. The larger ones among them had had about 50 to 65 starts on PET-MAD, where later ones have 112."], "formation_energy_eV": {"reaction": "NH3(g) → NH2* + 0.5 H2(g)", "rev-vdW-DF2": -0.99, "r²SCAN+rVV10": -1.08, "optB88-vdW": -1.0, "RPBE": -0.52, "range": "0.56 eV, 62% of their mean size (0.09 eV without RPBE)", "signs": "agree"}, "in_rev-vdW-DF2": {"bonded": "N to 2 Rh", "bonds_to_the_slab_Å": {"N1–Rh(s)": [2.05, 2.05]}, "own_bonds_Å": {"N1–H2": 1.02, "N1–H3": 1.02}, "bader_charge_e": -0.24, "bader_charges_e": {"N1": -0.99, "H2": 0.38, "H3": 0.38}, "work_function_eV": {"clean": 5.15, "with_it": 4.72}, "d_band_centre_of_the_bonded_atoms_when_clean_eV": -1.59, "largest_move_of_a_slab_atom_Å": 0.06, "wavenumbers_cm-1": "83 340 480 619 676 712 1475 3351 3447", "poses_and_their_eV_above_it_on_the_structures_mesh": [["N to 2 Rh", 0.0], ["N to 2 Rh", 0.43]], "structure_Å": "N1 0.00 0.00 1.58; H2 0.59 0.73 1.99; H3 -0.45 -0.55 2.32; Rh(s) -1.23 0.62 0.05; Rh(s) 0.85 -1.08 0.05"}, "run_times": ["a search for a fragment's poses with the learned potential PET-MAD (75 atoms): 101 s on 16 vCPUs (Intel Xeon).", "relaxations with a learned potential, and not DFT (75 atoms): 11 s on one shared H100.", "rev-vdW-DF2 relaxation of a slab, 3 runs (72 to 75 atoms): 34 to 104 s each on 16 vCPUs (AMD EPYC, Intel Xeon).", "rev-vdW-DF2 single point on a slab, with a search for lower electronic states, 3 runs (72 to 75 atoms): 25 to 600 s each on 16 vCPUs (AMD EPYC).", "r²SCAN+rVV10 single point on a slab, with a search for lower electronic states, 2 runs (72 to 75 atoms): 122 to 538 s each on 16 vCPUs (AMD EPYC, Intel Xeon).", "optB88-vdW single point on a slab, with a search for lower electronic states, 2 runs (72 to 75 atoms): 38 to 81 s each on 16 vCPUs (AMD EPYC).", "RPBE single point on a slab, with a search for lower electronic states, 2 runs (72 to 75 atoms): 29 to 45 s each on 16 vCPUs (AMD EPYC).", "rev-vdW-DF2 force constants of an adsorbate by finite differences in the DFT code (75 atoms): 312 s on 16 vCPUs (AMD EPYC)."]}